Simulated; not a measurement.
{"guest": "O", "face": "CoAl(110)", "about": "O in place of Al, from the face inwards. That bears on whether it gathers at the face of a growing film of CoAl, or is buried in it. The face was cut from the crystal with a = 2.84 Å, with Al and Co outermost. It's the face that NiAl and RhAl have lowest in rev-vdW-DF2, and its surface energy is 5% above that of CoAl's own lowest, (210), at the middle of the film's range of chemical potentials. In r²SCAN+rVV10 a thinner clean slab has a lower magnetic state, which isn't used.", "method": "Plane-wave PAW DFT in VASP 6.6.1, with its usual datasets at 450 eV. rev-vdW-DF2 made the structures, from the proposals of the learned potential PET-MAD. RPBE, BEEF-vdW and r²SCAN+rVV10 are single points on those, with all lengths scaled to each one's own lattice. The face is an ideal one, in a small cell with no other defect, and energies are electronic unless they say otherwise. The slab is Al36Co36, 10.1 Å thick with its lowest 24 atoms held, in a cell of 0.68 nm² by 23.5 Å. Its k-mesh is 3×3 for structures and 4×4 shifted for energies, which are extrapolated from a Gaussian smearing of 0.2 eV, and have a dipole correction. The slab's runs have no spin, and each state was tested for a magnet from one start in rev-vdW-DF2. Against rev-vdW-DF2's, lengths are +1.3% in RPBE, +0.7% in BEEF-vdW, -0.7% in r²SCAN+rVV10. The guest is counted from H2O less H2, in the gas, and the atom that it replaces from solid Al, which needn't be in equilibrium with this compound.", "search": "One Al atom was replaced in each of 3 of its planes. At each site, PET-MAD relaxed 32 starts up to 1.5 Å off the site, and DFT the lowest one or two that stayed within 2.4 Å of it and left the other atoms on theirs. Any structure in which whole planes of the film had slid was set aside, even if lower, since these values are for the unfaulted film. The guest may be lower between the atoms, on top of the face, or where a neighbour has filled the site, none of which is sought here, and nor is any barrier.", "known_errors": ["Our check against measurements, mostly quoted ones, had only lone atoms in pure metals, with no halogen and only two on a lattice site. It added the interstitials' zero-point energies. For the deepest H's energy against the enthalpy of solution in the bulk, in 14 cases (H), rev-vdW-DF2 was off by a mean 0.11 eV (24% of their mean size), and by 21% in the changes between them, which met our mark. The first figure is 42% in RPBE, 52% in BEEF-vdW and 23% in r²SCAN+rVV10. For the face's state against the deepest, beside the enthalpy of segregation, in 15 cases (C, S, Si and H), rev-vdW-DF2 was off by a mean 0.29 eV (23% of their mean size), and by 56% in the changes between them, which missed our mark. The first figure is 25% in RPBE, 25% in BEEF-vdW and 30% in r²SCAN+rVV10. Those on a lattice site were off by 0.70 eV (50%) and 0.75 eV (79%), against measurements that we had marked beforehand as weak.", "In random samples, the differences between a case's states and tops moved by a mean 0.01 eV (1% of their mean size) and at most 0.10 eV, in 174 cases, with two more k-points each way in rev-vdW-DF2. Lone atoms' formation energies then moved by a mean 0.01 eV (1% of their mean size) and at most 0.14 eV, in 171 cases. The Bader charges' grid wasn't tested.", "Our DFT code, a second code with its own datasets, differed on the energies between states and tops by a mean 0.02 eV (1% of their mean size) and at most 0.14 eV, in 122 cases, and in r²SCAN+rVV10 by a mean 0.02 eV (1% of their mean size) and at most 0.15 eV, in 122 cases. It didn't repeat the formation energies.", "On lattice sites, a larger slab moved those differences in rev-vdW-DF2 by a mean 0.11 eV (13% of their mean size) and at most 0.53 eV, in 18 cases, and the formation energies by a mean 0.09 eV (5% of their mean size) and at most 0.59 eV, in 20 cases.", "Between the atoms, a larger slab moved those differences in rev-vdW-DF2 by a mean 0.08 eV (4% of their mean size) and at most 0.37 eV, in 9 cases, and the formation energies by a mean 0.05 eV (4% of their mean size) and at most 0.20 eV, in 9 cases.", "With three times the starts, on the same potential, 1 of 119 states and 1 of 15 tops were new or over 0.05 eV lower."], "sites": [{"site_under_the_outermost_atoms_Å": 0.0, "the_guest_lies": "beside or over the vacancy, rather than in it", "formation_energy_eV": {"rev-vdW-DF2": 2.47, "RPBE": 2.7, "BEEF-vdW": 2.46, "r²SCAN+rVV10": 2.57, "range": "0.24 eV, 9% of their mean size", "signs": "agree"}, "energy_over_that_at_4.1_Å_eV": {"rev-vdW-DF2": -1.85, "RPBE": -2.04, "BEEF-vdW": -2.13, "r²SCAN+rVV10": -2.17, "range": "0.32 eV, 16% of their mean size", "signs": "agree"}, "in_rev-vdW-DF2": {"move_off_the_site_Å": 1.41, "height_over_the_clean_face's_outermost_atoms_Å": 0.43, "nearest_neighbours_Å": {"Al": [1.79], "Co": [1.93, 1.94]}, "bader_charge_e": -1.22, "largest_move_of_a_film_atom_Å": 0.26, "it_and_its_neighbours_Å": "O 0.00 0.00 0.43; Al -0.59 1.65 0.04; Co -1.71 -0.63 -0.22; Co 1.74 0.55 -0.22"}}, {"site_under_the_outermost_atoms_Å": 2.1, "the_guest_lies": "beside or over the vacancy, rather than in it", "formation_energy_eV": {"rev-vdW-DF2": 3.58, "RPBE": 4.09, "BEEF-vdW": 3.91, "r²SCAN+rVV10": 3.92, "range": "0.51 eV, 13% of their mean size", "signs": "agree"}, "energy_over_that_at_4.1_Å_eV": {"rev-vdW-DF2": -0.74, "RPBE": -0.64, "BEEF-vdW": -0.68, "r²SCAN+rVV10": -0.82, "range": "0.18 eV, 25% of their mean size", "signs": "agree"}, "in_rev-vdW-DF2": {"move_off_the_site_Å": 1.55, "height_over_the_clean_face's_outermost_atoms_Å": -1.03, "nearest_neighbours_Å": {"Al": [1.85], "Co": [1.88, 1.88, 1.99, 1.99]}, "bader_charge_e": -1.25, "largest_move_of_a_film_atom_Å": 0.49, "it_and_its_neighbours_Å": "O 0.00 0.00 -1.03; Al 1.14 0.41 0.37; Co -0.51 -1.68 -0.36; Co -1.46 0.98 -0.35; Co 0.38 1.61 -2.14; Co 1.30 -1.02 -2.14"}}, {"site_under_the_outermost_atoms_Å": 4.1, "the_guest_lies": "beside or over the vacancy, rather than in it", "formation_energy_eV": {"rev-vdW-DF2": 4.32, "RPBE": 4.73, "BEEF-vdW": 4.59, "r²SCAN+rVV10": 4.74, "range": "0.42 eV, 9% of their mean size", "signs": "agree"}, "in_rev-vdW-DF2": {"move_off_the_site_Å": 1.3, "height_over_the_clean_face's_outermost_atoms_Å": -3.22, "nearest_neighbours_Å": {"Al": [1.82], "Co": [1.95, 1.95, 1.98, 1.98]}, "bader_charge_e": -1.22, "largest_move_of_a_film_atom_Å": 0.29, "it_and_its_neighbours_Å": "O 0.00 0.00 -3.22; Al 1.21 0.43 -1.93; Co -0.37 -1.62 -2.21; Co -1.31 1.03 -2.21; Co 1.45 -0.98 -4.14; Co 0.52 1.67 -4.14"}}], "doubts": ["Some of these results are doubtful; see the notes after them."], "notes_on_the_results": {"doubts": ["The state at 0.0 Å isn't the lowest that was found. A structure with the guest over 2.4 Å from the site lies 0.36 eV lower, in rev-vdW-DF2 on the structures' mesh, and such structures weren't sought for themselves."]}, "run_times": ["rev-vdW-DF2 single points on a crystal at several volumes in VASP, 2 runs (1 to 2 atoms): 338 to 364 s each on 16 vCPUs (AMD EPYC).", "RPBE single points on a crystal at several volumes in VASP, 2 runs (1 to 2 atoms): 19 to 24 s each on 16 vCPUs (AMD EPYC).", "BEEF-vdW single points on a crystal at several volumes in VASP, 2 runs (1 to 2 atoms): 347 to 388 s each on 16 vCPUs (AMD EPYC).", "r²SCAN+rVV10 single points on a crystal at several volumes in VASP, 2 runs (1 to 2 atoms): 83 to 100 s each on 16 vCPUs (AMD EPYC).", "a search with the learned potential PET-MAD, 4 runs (72 atoms): 50 to 201 s each on 16 vCPUs (AMD EPYC).", "rev-vdW-DF2 relaxation of a slab in VASP, with the learned potential PET-MAD choosing the steps, 7 runs (72 atoms): 578 to 1,206 s each on 16 vCPUs (AMD EPYC).", "rev-vdW-DF2 single point on a slab in VASP, with Bader's charges by critic2, 4 runs (72 atoms): 554 to 765 s each on 16 vCPUs (AMD EPYC, Intel Xeon).", "RPBE, BEEF-vdW and r²SCAN+rVV10 single points on a slab in VASP, 4 runs (72 atoms): 3,071 to 3,771 s each on 16 vCPUs (AMD EPYC).", "rev-vdW-DF2 test for spin in VASP, 4 runs (72 atoms): 4,205 to 7,999 s each on 16 vCPUs (Intel Xeon).", "rev-vdW-DF2 relaxation of a molecule, and its single points in four functionals, in VASP, 2 runs (2 to 3 atoms): 132 to 209 s each on 16 vCPUs (AMD EPYC)."]}